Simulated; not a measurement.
{"formula": "Li2LaTa2O7", "space_group": "I4/mmm", "property": "surface energy and work function", "of": {"face": "(1 0 1)", "termination": "half a plane of La, with O at 0.38 Å beneath it as cut"}, "method": {"name": "r²SCAN on a slab", "program": "dft", "known_error": "In our r²SCAN tests, work functions were 0.2 eV too low on average and up to 0.7 (37 faces of 16 crystals), and five elements' mean surface energies within 21% of measurement; compounds' are untested."}, "notes": ["The surface stress is rough: in our test on one face of a metal, it went from 0.8 to 1.9 N/m with the mesh and the thickness.", "The cut leaves half of one plane on each side, and a face that ends in a whole plane can have very different values.", "The cut breaks 16.2 La–O (2.68 to 2.81 Å), 5.4 Li–O (2.07 Å) and 5.4 Ta–O (2.01 Å) bonds per nm², for the two new faces together.", "The slab is bare and stoichiometric. A learned potential (PET-OMat) chose its cut and starting positions, from which r²SCAN relaxed it, with its middle held. A reconstruction may have been missed, and no other thickness was tried.", "The values leave out spin–orbit coupling."], "values": {"surface_energy_J_per_m2": 1.21, "work_function_eV": 2.6, "tensile_surface_stress_averaged_over_directions_N_per_m": 1.7, "outer_atoms_move_out_from_slab_middle_A": {"La": -0.28}}, "structure": {"cell": {"a": 3.97, "c": 18.243}, "sites": [["Li", "4d", 0, 0.5, 0.25], ["La", "2a", 0, 0, 0], ["Ta", "4e", 0, 0, 0.3854], ["O", "2b", 0, 0, 0.5], ["O", "4e", 0, 0, 0.2824], ["O", "8g", 0, 0.5, 0.0985]], "relaxed_in": "r²SCAN", "starting_structure": "a calculated one from the Materials Project", "slab": {"atoms": 72, "thickness_A": 11.6, "surface_cell": {"a": 7.94, "b": 9.54, "gamma": 102.0}}}, "ground_state": {"method": "r²SCAN", "program": "dft", "energy_above_hull_meV_per_atom": 53, "magnetic_order": "none"}, "notes_on_the_results": {"notes": ["Another cut of this face gives 1.1 J/m², as the mean of its two sides.", "The remaining notes are on the crystal's structure and ground state.", "The ground state's Fermi level lies about 1.4 eV above a gap of about 3.1 eV, with 1 electron between them for every 12 atoms."]}, "run_times": {"this_property": ["The learned potential PET-OMat, first guess at the structure, which DFT may not use (12 atoms): 9 s on 4 vCPUs (Intel Xeon).", "The learned potential PET-OMat, screening and relaxations of candidate slabs, 3 runs (at most 112 atoms): from 2.0 min (1 face) to 10 min (13 faces) on 16 vCPUs, summing to 17 min.", "r²SCAN relaxation in a fixed cell (48 atoms, 40 k-points, cell with vacuum, 11 steps): 9 s on one H100 GPU.", "r²SCAN relaxation in a fixed cell (48 atoms, 49 k-points, cell with vacuum, 10 steps): 89 s on 16 vCPUs (AMD EPYC).", "r²SCAN single point, 4 runs: from 24 s (12 atoms, 1,428 k-points) to 82 s (48 atoms, 70 k-points, cell with vacuum) on 16 vCPUs (AMD EPYC), summing to 2.8 min.", "r²SCAN single point (12 atoms, 1,400 k-points): 58 s on 4 vCPUs (AMD EPYC 9R45).", "r²SCAN relaxation in a fixed cell, 3 runs (cell with vacuum): from 94 s (36 atoms, 40 k-points, 8 steps) to 5.3 min (96 atoms, 20 k-points, 12 steps) on 16 vCPUs (Intel Xeon), summing to 9.8 min.", "r²SCAN single point, 5 runs: from 55 s (24 atoms, 840 k-points) to 1.9 min (72 atoms, 42 k-points, cell with vacuum) on 16 vCPUs (Intel Xeon), summing to 6.8 min.", "Together these used 10 vCPU-hours and 9 s of an H100.", "These runs were for 5 cuts of its faces together."]}}